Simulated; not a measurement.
{"formula": "Ca3Sn2S7", "space_group": "Ima2", "property": "electric field gradients and quadrupole couplings", "method": {"name": "r²SCAN+rVV10", "program": "dft", "known_error": "In our tests on 74 crystals, 83 quadrupole couplings of various elements lay typically 10% from the measured ones, and within 25% four times in five, though small ones can be far off."}, "notes": ["The gradients are for atoms at rest. Vzz is the tensor's principal value of largest size. A coupling is the size of eQVzz/h, for the isotope's tabulated quadrupole moment Q (Stone, IAEA, INDC(NDS)-0833, 2021). A site's number counts its element's sites in the structure's order.", "Spin–orbit coupling is left out, which can move the gradients at and beside Sn. In our tests it moved some heavy elements' by next to nothing, and Bi's in Bi₂Se₃ by over half.", "The remaining notes are on the crystal's structure and ground state.", "The gap in r²SCAN+rVV10 is typically 20 to 30% too narrow, by our tests."], "caution": "Some of these results are doubtful; see the notes after them.", "structure": {"cell": {"a": 27.494, "b": 6.474, "c": 14.204}, "sites": [["Ca", "4a", 0, 0, 0], ["Ca", "4b", 0.25, 0.0014, 0.2824], ["Ca", "8c", 0.107, 0.4976, 0.2363], ["Ca", "8c", 0.1718, 0.0026, 0.0144], ["Sn", "4a", 0, 0, 0.2422], ["Sn", "4b", 0.25, 0.0796, 0.6006], ["Sn", "8c", 0.1071, 0.5645, 0.9266], ["S", "4b", 0.25, 0.243, 0.4477], ["S", "4b", 0.25, 0.7149, 0.6047], ["S", "8c", 0.04, 0.7522, 0.3455], ["S", "8c", 0.046, 0.2175, 0.1458], ["S", "8c", 0.0955, 0.2052, 0.9134], ["S", "8c", 0.0965, 0.7379, 0.0727], ["S", "8c", 0.1724, 0.7434, 0.8492], ["S", "8c", 0.1831, 0.2477, 0.6776]], "relaxed_in": "r²SCAN+rVV10", "starting_structure": "a calculated one from the Materials Project"}, "values": {"sites": {"Ca1": {"Vzz_1e21_V_per_m2": 2.0, "asymmetry": 0.53, "isotope": "43Ca", "quadrupole_coupling_size_MHz": 1.97, "highest_NQR_line_MHz": 0.41}, "Ca2": {"Vzz_1e21_V_per_m2": 0.87, "asymmetry": 0.03, "isotope": "43Ca", "quadrupole_coupling_size_MHz": 0.862, "highest_NQR_line_MHz": 0.185}, "Ca3": {"Vzz_1e21_V_per_m2": -0.81, "asymmetry": 0.56, "isotope": "43Ca", "quadrupole_coupling_size_MHz": 0.804, "highest_NQR_line_MHz": 0.167}, "Ca4": {"Vzz_1e21_V_per_m2": -1.07, "asymmetry": 0.61, "isotope": "43Ca", "quadrupole_coupling_size_MHz": 1.06, "highest_NQR_line_MHz": 0.218}, "Sn1": {"Vzz_1e21_V_per_m2": -13.5, "asymmetry": 0.83}, "Sn2": {"Vzz_1e21_V_per_m2": -4.88, "asymmetry": 0.1}, "Sn3": {"Vzz_1e21_V_per_m2": 13.4, "asymmetry": 0.5}, "S1": {"Vzz_1e21_V_per_m2": 13.2, "asymmetry": 0.02, "Vzz_axis": "towards a neighbouring Sn", "isotope": "33S", "quadrupole_coupling_size_MHz": 22.2, "highest_NQR_line_MHz": 11.1}, "S2": {"Vzz_1e21_V_per_m2": 15.3, "asymmetry": 0.02, "Vzz_axis": "along b (towards a neighbouring Sn)", "isotope": "33S", "quadrupole_coupling_size_MHz": 25.7, "highest_NQR_line_MHz": 12.8}, "S3": {"Vzz_1e21_V_per_m2": -11.0, "asymmetry": 0.53, "Vzz_axis": "at 90° to its shortest bond (to Sn)", "isotope": "33S", "quadrupole_coupling_size_MHz": 18.4, "highest_NQR_line_MHz": 9.63}, "S4": {"Vzz_1e21_V_per_m2": 16.1, "asymmetry": 0.22, "Vzz_axis": "towards a neighbouring Sn", "isotope": "33S", "quadrupole_coupling_size_MHz": 26.9, "highest_NQR_line_MHz": 13.6}, "S5": {"Vzz_1e21_V_per_m2": 16.4, "asymmetry": 0.1, "Vzz_axis": "towards a neighbouring Sn", "isotope": "33S", "quadrupole_coupling_size_MHz": 27.6, "highest_NQR_line_MHz": 13.8}, "S6": {"Vzz_1e21_V_per_m2": 14.9, "asymmetry": 0.12, "Vzz_axis": "towards a neighbouring Sn", "isotope": "33S", "quadrupole_coupling_size_MHz": 25.1, "highest_NQR_line_MHz": 12.6}, "S7": {"Vzz_1e21_V_per_m2": 14.2, "asymmetry": 0.02, "Vzz_axis": "towards a neighbouring Sn", "isotope": "33S", "quadrupole_coupling_size_MHz": 23.9, "highest_NQR_line_MHz": 11.9}, "S8": {"Vzz_1e21_V_per_m2": 12.9, "asymmetry": 0.01, "Vzz_axis": "towards a neighbouring Sn", "isotope": "33S", "quadrupole_coupling_size_MHz": 21.6, "highest_NQR_line_MHz": 10.8}}}, "ground_state": {"method": "r²SCAN+rVV10", "program": "dft", "energy_above_hull_meV_per_atom": 55, "magnetic_order": "none"}, "notes_on_the_results": {"notes": ["By Löwdin's projections, S2's p orbital along the axis of Vzz holds 1.33 electrons, and the two across it 1.75 each on average; S4's p orbital along the axis of Vzz holds 1.31 electrons, and the two across it 1.74 each on average; S5's p orbital along the axis of Vzz holds 1.31 electrons, and the two across it 1.75 each on average. These counts move charge from anions to cations, so they compare only between sites with like neighbours, and to about 0.03 electron. In our tests such counts followed large changes of a gradient, but not always those of about 10%.", "Where the asymmetry is near 1, Vzz's sign and axis say little.", "The remaining notes are on the crystal's structure and ground state.", "Learned potentials relaxed some other structures of this formula and put them higher, and DFT didn't calculate them, so one may still be lower."]}, "run_times": {"this_property": ["r²SCAN+rVV10 single point with electric field gradients (48 atoms, 40 k-points): 93 s on 16 vCPUs (Intel Xeon).", "r²SCAN+rVV10 single point (48 atoms, 40 k-points): 72 s on 16 vCPUs (AMD EPYC).", "Together these used 44 vCPU-minutes."]}}